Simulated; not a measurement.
{"formula": "Ba2TmReO6", "space_group": "Fm-3m", "property": "band gap", "method": {"name": "HSE06, without phonons or spin–orbit coupling", "program": "our DFT code", "known_error": "In our one test on a magnet of a 4d or 5d metal HSE06's gap was about 2 eV wider than the measured one, and in 44 magnetic insulators of 3d metals it missed by 0.7 eV on average."}, "notes": ["The least direct gap is taken within one spin.", "HSE06's band edges were sought on its k-mesh, at points where the ground state's bands lie at or near their edges, and where its own levels pointed to a narrower gap. So a place that symmetry doesn't fix is usually taken from those bands, and is only rough.", "Real 4f levels can lie within the gap, and absorb light below it.", "HSE06 with spin–orbit coupling isn't set up here for magnets.", "Spin–orbit coupling, which is left out, may change this gap.", "Coordinates of k are in the reciprocal axes of the conventional cell.", "The remaining notes are on the crystal's structure and ground state.", "Tm is calculated as trivalent, with its 4f electrons held in the core, so their moment and levels are left out. Its PAW file is pslibrary's, regenerated with an added f projector that was set by agreement with VASP.", "Without a U, r²SCAN can turn an insulating oxide or halide with moments into a metal.", "The ground state's values with spin–orbit coupling are our DFT code's without it, plus the changes that VASP finds in r²SCAN, since our DFT code can't add it with our PAW files that hold 4f electrons in the core.", "The magnetic orders were compared without spin–orbit coupling, which is strong on Re, and can change which is lowest.", "r²SCAN can give a metal moments that are too large, or that the real one lacks, and can choose the wrong order."], "caution": "Some of these results are doubtful; see the notes after them.", "values": {"band_gap_eV": 0.38, "gap_type": "indirect", "valence_top_at": "X", "conduction_bottom_at": "Γ", "least_direct_gap_eV": 1.32, "least_direct_gap_at": "near k = (0.6, 0.2, 0.2)", "band_gap_with_spin_orbit_eV": null}, "structure": {"cell": {"a": 8.321}, "sites": [["Ba", "8c", 0.25, 0.25, 0.25], ["Tm", "4a", 0, 0, 0], ["Re", "4b", 0.5, 0.5, 0.5], ["O", "24e", 0.2634, 0, 0]], "relaxed_in": "r²SCAN", "starting_structure": "a calculated one from the Materials Project"}, "ground_state": {"method": "r²SCAN", "program": "our DFT code", "energy_above_hull_meV_per_atom": 0, "band_gap_eV": 0.0, "band_gap_with_spin_orbit_eV": 0.0, "magnetic_order_without_4f_moments": "ferromagnetic", "kind_of_order_is_decided_in_this_method": false}, "notes_on_the_results": {"notes": ["Both edges belong to the majority spin.", "HSE06's state is the lower of two that were found with the d or f orbitals filled differently, by 23 meV per atom.", "HSE06 can hold up moments and open a false gap in a compound of a 4d or 5d metal that is really a metal, as many ruthenates and molybdates are.", "The remaining notes are on the crystal's structure and ground state.", "The magnetic order is undecided, since the lowest states are too close to rank with confidence.", "The Re ions lie on a symmetry axis and, by a rough count from the net moment, may have their d level partly filled. Uniform strains that split it led to no clearly lower state, but no run started from a Jahn–Teller distortion that alternates from ion to ion. So r²SCAN could have missed a gap that needs such a distortion, or an order of the orbitals or charges.", "Spin–orbit coupling takes the ground state's density of states at the Fermi level from 0.40 to 0.24 per eV per atom."]}, "run_times": {"this_property": ["Our DFT code, HSE06 single point with band energies, 2 runs (10 atoms, 5×5×5 k-mesh, bands at 5 k-points, spin-polarised): 2.5 to 2.8 min each on 16 vCPUs (AMD EPYC).", "Our DFT code, PBEsol+U single point, 4 runs (10 atoms, 16 k-points, spin-polarised): 3 to 4 s each on 4 vCPUs (AMD EPYC), summing to 15 s.", "Our DFT code, PBEsol+U search for the lowest filling of the orbitals (10 atoms, 16 k-points, spin-polarised, light settings): 26 s on 4 vCPUs (AMD EPYC).", "Together these used 88 vCPU-minutes."]}}